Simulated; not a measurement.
{"formula": "LuNiC2", "space_group": "Amm2", "property": "sound speeds, the Debye temperature, and rough estimates of the thermal conductivity", "method": {"name": "Christoffel's equation for sound, starting from the crystal as relaxed in OFR2", "program": "VASP 6.6.1", "run_in": "OFR2", "by_quantity": ["Debye temperature, longitudinal speed of sound, transverse speed of sound: OFR2, from the elastic constants"], "in_general": "The elastic constants, from strained cells in the ground state's own method, give the speeds and the Debye temperature. Cahill's model gives the conductivity of a glass, and Slack's formula a rough one for the crystal, with no scattering calculated and the anharmonicity guessed from Poisson's ratio. In our test on 51 measured crystals, with r²SCAN's elastic constants, Slack's was typically off by a factor of 2.6, either way. The ground state's own program gives the stresses. Our own scripts fit the elastic constants to them, and apply the published formulas."}, "values": {"longitudinal_sound_speed_of_a_polycrystal_in_km/s": 5.84, "shear_sound_speed_of_a_polycrystal_in_km/s": 3.36, "Debye_mean_of_the_sound_speeds_in_km/s": 3.7, "highest_sound_speed_in_any_direction_in_km/s": 6.88, "lowest_sound_speed_in_any_direction_in_km/s": 3.05, "acoustic_impedance_of_a_polycrystal_in_MRayl": 55.1, "Debye_temperature_from_the_elastic_constants_in_K": 490, "least_lattice_thermal_conductivity_at_300_K_by_Cahill's_model_in_W/(m_K)": 1.18, "lattice_thermal_conductivity_at_300_K_by_Slack's_formula_in_W/(m_K)": null}, "structure": {"cell": {"a": 3.442, "b": 4.457, "c": 5.914}, "sites": [["Lu", "2a", 0, 0, 0], ["Ni", "2b", 0.5, 0, 0.3911], ["C", "4e", 0.5, 0.1557, 0.7002]], "relaxed_in": "OFR2", "starting_structure": "a calculated one from the Materials Project"}, "notes_on_the_results": {"notes": ["Sound, from the elastic constants by VASP's OFR2: in a polycrystal 5.84 km/s lengthwise and 3.36 in shear, from a bulk modulus of 180 GPa, a shear modulus of 107 GPa and a density of 9.43 g/cm³. Its acoustic impedance is 55.1 MRayl.", "The three waves' speeds in km/s are 4.97, 3.13 and 3.05 along a; 6.79, 3.88 and 3.05 along b; 6.23, 3.88 and 3.13 along c. Over all directions they range from 3.05 to 6.88.", "Debye temperature: 490 K, from a mean speed of 3.70 km/s, which is over the single crystal's directions and weights the slowest waves most.", "Cahill's model gives 1.18 W/(m K) at 300 K for the conductivity that its lattice would have as a glass, which is roughly the least that it could have.", "In OFR2 it is a metal, whose electrons carry and scatter heat, so Slack's estimate is left out."]}, "run_times": {"this_calculation": ["The learned potential PET-OMat, finite-difference Hessian to precondition DFT's relaxation, 6 runs (4 atoms): 7 to 10 s each on 4 vCPUs (Intel Xeon), summing to 49 s.", "VASP, OFR2 relaxation in a fixed cell for the elastic constants, 6 runs (4 atoms, 8,400 k-points): from 50 min to 2.3 h (both of those: 3 steps) on 32 vCPUs, summing to 8.4 h.", "Together these used 270 vCPU-hours."]}}